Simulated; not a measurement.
{"formula": "LaS2", "space_group": "Pnma", "property": "point defect", "of": {"defect": "Cl on S's site", "site": ["S", "8d", 0.1255, 0.5672, 0.2378]}, "method": {"name": "HSE06 supercell at one k-point, with the atoms held where r²SCAN left them after a search in PBEsol, and corrected for its size", "program": "VASP 6.6.1, with our DFT code for the band gap and the permittivities, and pydefect 0.10.1 for the correction"}, "notes": ["Charges from +1 to −1 were calculated, in a supercell of 96 atoms whose images lie 11.7 Å apart. There, at one mean-value k-point, away from Γ, VASP relaxed twelve defect structures with PBEsol, and then, with r²SCAN, the best at each charge that the defect held. A relaxation stops, often at its first step in the second functional, once it is predicted to gain under 4 meV more in the first or 8 meV in the second, and that gain is counted. One that runs out of steps may have up to 50 meV left. The size correction (after Kumagai and Oba) uses a static permittivity of 16.3 to 19.6 by axis. Of three sites it is on the one that is lowest at a charge of +1, by 0.01 and 0.23 eV in PBEsol. Its other charges were started only there, and on another site its levels may differ.", "Only the nearest neighbours are listed, so longer bonds may be left out.", "A shallow level's depth isn't the hybrid's own, since the model takes its mass and permittivity from the study in r²SCAN."], "caution": "Some of these results are doubtful; see the notes after them.", "structure": {"cell": {"a": 8.185, "b": 16.42, "c": 4.165}, "sites": [["La", "8d", 0.1301, 0.1116, 0.2161], ["S", "4c", 0.0995, 0.25, 0.6591], ["S", "4c", 0.3939, 0.25, 0.1432], ["S", "8d", 0.1255, 0.5672, 0.2378]], "relaxed_in": "r²SCAN", "starting_structure": "a calculated one from the Materials Project"}, "values": {"host_band_gap_eV": 1.3, "stable_charges": [1, 0], "transition_levels": [{"charges": "+1/0", "above_valence_band_eV": 1.29, "below_conduction_band_eV": 0.02, "kind": "shallow donor"}]}, "ground_state": {"method": "r²SCAN", "program": "our DFT code", "energy_above_hull_meV_per_atom": 0, "magnetic_order": "none"}, "notes_on_the_results": {"notes": ["VASP then ran HSE06 on two of the defect's structures and on the perfect cell, with the atoms held. Those are the states that were stable in r²SCAN or might become so, and the hybrid hasn't tested any other charge. The valence-band top is the perfect cell's highest level, moved by r²SCAN's step from its k-point to the true top, and the gap of 1.3 eV is HSE06's by our DFT code.", "As the Fermi level rises through the gap, the defect's charge goes from +1 to 0. (+1/0) is shallow: no deeper state of its electron was found, and a hydrogen-like model with a calculated band mass of 0.44 free-electron masses binds it by roughly 0.018 eV. No negative state was found to be stable in the gap.", "Counting from the valence-band top, the study from r²SCAN's energies, in the same gap, has (+1/0) shallow, about 0.018 eV from the conduction-band bottom by a hydrogen-like model.", "At a charge of +1, it has 5 La at 3.01 to 3.31 Å and 5 S at 3.43 to 3.60 Å, where S had 5 La at 2.91 to 3.18 Å and 5 S at 3.45 to 3.65 Å.", "In HSE06 some of the charge is in a band at a charge of 0, so that state is left out.", "Much of the conduction-band bottom lies on La, whose 4f levels r²SCAN misplaces, so the defect's levels are less sure than usual. At a charge of −1 the extra electrons spread widely from each of the search's usual starting structures that settled in PBEsol, whose conduction band lies too low. So four distorted starting structures were relaxed again at a k-point where that band lies 0.80 eV higher. None gave a settled structure with those electrons localised in the gap. A DX centre isn't ruled out.", "These further numbers aren't settled. A state at a charge of 0 isn't counted, since some of the charge is in a band. If it is counted, then by HSE06's own states, at +1 and 0, (+1/0) lies 0.25 eV inside the conduction band. The energy of so spread an electron depends on the cell. At its one k-point, the perfect crystal's lowest empty level lies 0.40 eV above the conduction-band bottom, and the electron gains up to 0.06 eV by exchange with itself.", "The remaining notes are on the crystal's structure and ground state.", "The crystal's relaxation began in space group Pna2_1 with 24 atoms in the primitive cell, and ended within 0.03 Å of the higher symmetry of space group Pnma.", "At its size, the gap in r²SCAN is typically 20 to 40% too narrow, by our tests, and can be under half the real one."], "on_the_method": {"known_error": "Twenty donors' levels were 0.13 eV from measured ones on average, but the eight deeper than 0.1 eV were 0.3 off and the worst 1.2."}}, "run_times": {"this_property": ["Our DFT code, r²SCAN single point (24 atoms, 16 k-points): 20 s on 4 vCPUs (AMD EPYC).", "Our DFT code, HSE06 single point with band energies (24 atoms, 30 k-points, bands at 1 k-point): 3.4 min on 32 vCPUs (AMD EPYC).", "Our DFT code, r²SCAN single point with band energies (24 atoms, 32 k-points, bands at 4 k-points): 36 s on 4 vCPUs (AMD EPYC).", "Our DFT code, r²SCAN DFPT Γ-point phonons, permittivity and Born charges with their ground state (24 atoms, 40 k-points, further k-points of its own for the field's response): 2.6 min on 16 vCPUs (AMD EPYC).", "pydefect, finite-size charge corrections, 12 runs: 2 to 3 s each on 4 vCPUs (AMD EPYC), summing to 27 s.", "Its runs, timed or not, include those on the perfect crystal, and the semilocal search for the defect's structures."]}}